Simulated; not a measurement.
{"fragment": "OH", "formula": "HO", "covered_by": "Cl*, 6 in the cell, or 5.3 a nm²", "face": "Mo(110)", "about": "Part of a network of reactions for the thermal atomic layer deposition of Mo on itself. The slab was cut from the crystal at rev-vdW-DF2's lattice (a = 3.149 Å), and is 6.7 Å thick, with its lowest 50% of atoms held. In rev-vdW-DF2's tests of this slab with Cl, CO and an adatom, a finer k-mesh than the energies' moved an energy of adsorption by up to 0.03 eV (1.5%), a wider cell (where the site was the same) by 0.02 eV (0.8%), and more held layers by 0.02 eV (0.9%), where the percentages are of those energies' mean size. ", "method": "Plane-wave PAW DFT in our DFT code. rev-vdW-DF2 made the structures and vibrations, from starts that learned potentials proposed, and r²SCAN+rVV10, optB88-vdW and RPBE are single points on those structures. optB88-vdW is close kin to rev-vdW-DF2, so their agreement shows little. RPBE has no dispersion, so it binds large fragments too weakly, to the slab and to each other. A star marks what is adsorbed. Energies are electronic, with no zero-point energy unless they say so. PET-MAD ran with D3 dispersion. The slab is Mo64, with its lowest 32 atoms held, in a cell of 1.12 nm² by 22.5 Å, with a dipole correction. Its k-mesh is 2×2 shifted for structures and 3×3 for energies, which are extrapolated from a Gaussian smearing of 0.2 eV. Each energy had a search for lower electronic states. rev-vdW-DF2's also tested for a magnet, and the other methods have spin only where it found one. In a bond or a structure the slab's atoms are marked (s) and the layer's (l), and z is from the slab's highest atom under the layer alone. Atoms count as bonded within 1.22 times the sum of their covalent radii plus 0.1 Å, and hollows of different stacking aren't told apart. Wavenumbers are with the slab held still, so by the reduced mass the stretch of a bond to one of its atoms is too low, by up to about half where that atom is much the lighter. The layer is held still too, so the stretch of a heavy atom's bond to one of its light atoms can be several times too low. The layer's copies are spectators, and whatever the equation names is added to them. Every structure has that same count, which stay whole on the slab but are arranged anew, and its energy is taken against the layer alone, as its own search arranged it, which needn't be the lowest way. What is added can squeeze the spectators into the rest of a small cell, which can cost more than on a wide face at this coverage. Only a metal atom that is added, bare or in a complex, may bond to spectators, and not if one of its ligands is their like. Any other bond to one counts as another species, and so as another step. Whether such a layer would form, or last at a process's temperature, isn't tested here.", "the_layer_alone_in_rev-vdW-DF2": {"copies_by_their_bonds": {"Cl to 3 Mo": 6}}, "known_errors": ["Against 9 binding energies of H, O and small molecules on Ru, Rh and Ir, derived from measurements, the mean absolute error was 0.33 eV (29% of the mean size) in rev-vdW-DF2, 0.49 (43%) in r²SCAN+rVV10, 0.33 (29%) in optB88-vdW and 0.29 (25%) in RPBE. In rev-vdW-DF2, all of them were too strong. RPBE's error is mostly that of NH₃ and two alkanes, which it binds too weakly or not at all. In rev-vdW-DF2, 7 differences between them of over 0.2 eV (0.61 on average) were 25% off, and 100% had the right sign. So rev-vdW-DF2 missed our pass mark (0.2 eV and 25%, with differences under 50% off and 85% right in sign). Trends between faces are barely tested. No measured case had a halogen, a precursor or a large ligand, or was on Mo or a compound.", "That check is of clean faces. Among spectators only two values were checked, water's binding among O on Ru and CO's barrier to burning among O on Rh (with 0.44 of a layer, against the measured 0.5), and the mean absolute error was 0.18 eV (20% of the mean size) in rev-vdW-DF2, 0.33 (37%) in r²SCAN+rVV10, 0.18 (21%) in optB88-vdW and 0.27 (30%) in RPBE. These are too few for a pass.", "A lower arrangement may exist. A fragment that is no step's reactant has seldom had such a start.", "Of 161 random states and tops on covered faces, a search twice as long from another seed found one lower by over 0.1 eV for 29 (18%), by 1.12 eV at most, and only a higher one for 25. It found one for 1 of the 2 that had none.", "In 14 random cases with no spin in the narrower cells, VASP's r²SCAN+rVV10 gave the saddles' heights over their two ends within 0.008 eV of this program's on average (1.0% of their mean size), and 0.04 eV at worst."], "search": "The learned potential PET-MAD relaxed 72 starts, and then 32 changes to the lowest. Another learned potential relaxed the lowest again. DFT relaxed 5 of the proposed structures.", "reaction": "H2O(g) → OH* + 0.5 H2(g)", "its_energy_eV": {"covered": {"rev-vdW-DF2": -1.09, "r²SCAN+rVV10": -1.22, "optB88-vdW": -1.17, "RPBE": -0.52, "range": "0.70 eV, 70% of their mean size (0.13 eV without RPBE)", "signs": "agree"}, "clean": {"rev-vdW-DF2": -1.41, "r²SCAN+rVV10": -1.56, "optB88-vdW": -1.47, "RPBE": -0.88}}, "rise_from_the_clean_face_eV": {"rev-vdW-DF2": 0.33, "r²SCAN+rVV10": 0.34, "optB88-vdW": 0.3, "RPBE": 0.36, "range": "0.06 eV, 18% of their mean size (0.04 eV without RPBE)", "signs": "agree"}, "in_rev-vdW-DF2": {"bonded": "O to 3 Mo", "bonded_on_the_clean_face": "O to 3 Mo", "bonds_to_the_slab_Å": {"O1–Mo(s)": [2.12, 2.2, 2.21]}, "own_bonds_Å": {"O1–H2": 0.98}, "bader_charge_e": -0.6, "bader_charges_e": {"O1": -1.19, "H2": 0.58}, "work_function_eV": {"the_layer_alone": 4.61, "with_it": 4.45}, "wavenumbers_cm-1": "273 301 445 568 635 3591", "to_the_nearest_spectators_Å": ["O1–Cl(l) 3.03", "O1–Cl(l) 3.26", "O1–Cl(l) 3.46"], "structure_Å": "O1 0.00 0.00 1.30; H2 0.06 -0.11 2.27; Mo(s) -1.59 -0.70 -0.04; Mo(s) 1.26 -0.83 -0.18; Mo(s) 0.32 1.78 0.03; Cl(l) -1.05 2.79 1.86; Cl(l) 0.72 -3.11 2.00; Cl(l) -3.03 -1.55 1.89"}, "run_times": ["a search for a fragment's layers with the learned potential PET-MAD (80 atoms): 1,005 s on 16 vCPUs (AMD EPYC).", "anneals by molecular dynamics, and relaxations with a learned potential, and not DFT (70 atoms): 75 s on one shared H100.", "relaxations with a learned potential, and not DFT, 2 runs (70 to 72 atoms): 1 s each on one shared H100.", "rev-vdW-DF2 relaxation of a slab in our DFT code, 10 runs (70 to 72 atoms): 36 to 137 s each on 16 vCPUs (AMD EPYC, Intel Xeon).", "rev-vdW-DF2 single point on a slab in our DFT code, with a search for lower electronic states, 3 runs (70 to 72 atoms): 20 to 555 s each on 16 vCPUs (AMD EPYC, Intel Xeon).", "a search for a fragment's poses with the learned potential PET-MAD (66 atoms): 62 s on 16 vCPUs (AMD EPYC).", "a search for a fragment's poses among spectators with the learned potential PET-MAD (72 atoms): 146 s on 16 vCPUs (AMD EPYC).", "r²SCAN+rVV10 single point on a slab in our DFT code, with a search for lower electronic states, 2 runs (70 to 72 atoms): 107 to 245 s each on 16 vCPUs (AMD EPYC, Intel Xeon).", "optB88-vdW single point on a slab in our DFT code, with a search for lower electronic states, 2 runs (70 to 72 atoms): 40 to 66 s each on 16 vCPUs (AMD EPYC).", "RPBE single point on a slab in our DFT code, with a search for lower electronic states, 2 runs (70 to 72 atoms): 29 to 42 s each on 16 vCPUs (AMD EPYC).", "rev-vdW-DF2 force constants of an adsorbate by finite differences in our DFT code (72 atoms): 200 s on 16 vCPUs (AMD EPYC)."]}